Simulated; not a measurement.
{"formula": "Ta3VMo4", "space_group": "P4/mmm", "property": "optical response and colour of a metal", "method": {"name": "r²SCAN", "program": "dft", "known_error": "In our tests on 21 metals, its reflectance near 633 nm missed the measured one by 4 percentage points in the median, but by 19 to 28 in copper, TiN and AuAl₂, and in an earlier test by 38 in VN."}, "notes": ["The spectrum is that of independent particles, without local fields or spin–orbit coupling. The free electrons' damping isn't calculated, but taken as 0.1 eV. The transitions between bands are smeared by 0.1 eV, and their lifetimes, which would smooth peaks and dips, are left out.", "A reflectance is a flat surface's at normal incidence, and the colour is that of its mirror reflection in daylight. They and ε are means over polarisations. The film is free-standing and has that mean ε, and the sunlight is AM1.5G. The sphere is far smaller than the wavelength, and a value for a range is a mean over photon energy.", "The lowest plasmon is taken as the first energy at which ε₁ rises through zero with an ε₂ under 2, or under 5 if that zero is sharp. The strongest peak of energy loss can lie far higher. Over 8 eV ε₁ often grazes zero, so the plasmon can be many eV wide, and another zero could have counted. Its energy hasn't been tested against measurement."], "structure": {"cell": {"a": 3.182, "c": 12.708}, "sites": [["Ta", "1a", 0, 0, 0], ["Ta", "2g", 0, 0, 0.2543], ["V", "1b", 0, 0, 0.5], ["Mo", "2h", 0.5, 0.5, 0.1277], ["Mo", "2h", 0.5, 0.5, 0.3825]], "relaxed_in": "r²SCAN", "starting_structure": "a calculated one from the Alexandria database"}, "values": {"unscreened_plasma_energy_of_free_electrons_eV": 7.59, "least_unscreened_plasma_energy_over_polarisations_eV": 7.08, "polarisation_of_plasmon_and_onset": "none, as they are those of the mean ε", "lowest_plasmon_eV": 11.69, "interband_onset_eV": null, "reflectance_percent": {"450 nm": 54, "550 nm": 53, "633 nm": 55, "650 nm": 56}, "permittivity_at_633_nm": {"ε1": -1.8, "ε2": 19}, "interband_ε2": {"0.5 eV": 51, "0.75 eV": 32, "1 eV": 29, "1.25 eV": 28, "1.5 eV": 24, "2 eV": 18, "3 eV": 20, "5 eV": 17}, "plasmonic_quality_−ε1/ε2_at_633_nm": 0.1, "colour_CIELAB": {"L*": 78, "a*": 1, "b*": -1, "C*": 1}, "sunlight_absorbed_by_an_opaque_piece_percent": 34, "daylight_through_a_10_nm_film_percent": 21, "width_of_hyperbolic_range_eV": 0.0, "absorption_of_a_small_sphere_in_water_um2_per_um3": {"400 to 700 nm": 12, "700 to 1350 nm": 4.2}, "mean_interband_ε2_from_800_to_2500_nm": 31}, "ground_state": {"method": "r²SCAN", "program": "dft", "energy_above_hull_meV_per_atom": 34, "magnetic_order": "none"}, "notes_on_the_results": {"notes": ["The free electrons' plasma energy is 7.59 eV (7.8 across c and 7.1 along c). The mean ε₁ first rises through zero at 2.04 eV, but with an ε₂ of 19 that is too damped to count as a plasmon. The lowest zero that is sharp, or has little loss, is the plasmon at 11.69 eV.", "Up to 8 eV, the mean ε₂ of the transitions between bands has local peaks of 23 at 2.5 eV and 23 at 4.3 eV. It is already over 1 at 0.3 eV, the lowest energy that is looked at, so no onset is given. A clear window, in which it stays under 1 just above the plasmon, is looked for only where the plasmon lies under 5 eV.", "The absorption of a small sphere of it in water has no strong, clear peak between 0.5 and 5 eV, but rises to 29 μm² per μm³ by 5 eV. The sphere's plasmon needs ε₁ near −3.5 and a small ε₂.", "From 3.08 eV to 3.40 eV, ε₁ is negative for one polarisation and positive for another. But to count as hyperbolic it has to be larger in size than ε₂ in both, and no such range is 0.05 eV wide. Within that stretch it comes nearest at 3.24 eV, where ε is −0.62 + 19i across c and 1.8 + 20i along c."]}, "run_times": {"this_property": ["r²SCAN single point with independent-particle optics (8 atoms, 484 k-points, 242-point k-mesh for the optics, 136 bands, k·p interpolation between the k-points): 2.3 min on 4 vCPUs (AMD EPYC)."]}}